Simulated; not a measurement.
{"formula": "Ba2ZnGe2O7", "space_group": "P-42_1m", "property": "Seebeck coefficient against doping and temperature", "of": {"carriers": "electrons"}, "method": {"name": "Boltzmann equation at a constant relaxation time, on r²SCAN's bands with spin–orbit coupling", "program": "The DFT code and BoltzTraP2 26.3.1", "known_error": "In our only tests with gaps over 1 eV in r²SCAN, on three oxides and TiCoSb, whose gaps reach 2.2 eV, it fell short of all 14 measured coefficients, typically by a third. Our checks add no k-points between the lines that a note describes, so a value can occasionally be off by several times what they show, above all where many bands cross near an edge, as in a supercell."}, "notes": ["Each mass is that of one parabolic band with as many electrons and the same conductivity or Seebeck coefficient.", "The values without an axis are for grains of all orientations side by side.", "While one sign of carrier conducts, the coefficient depends on how the relaxation time changes with energy, and not on its length. The second set of values has scattering in proportion to the density of states, which in doped crystals missed measurements by more, nearly always falling short, and sometimes had the wrong sign.", "The highest power factor is sought among the dopings of 10¹⁷ to 10²¹ per cm³ that give the coefficient the carriers' own sign, and leave the Fermi level within 0.5 eV of the gap.", "Doping only moves the Fermi level in the static crystal's bands, which is crude at 10²¹ per cm³. Phonon drag and polarons are left out, and whether the crystal can be so doped or so heated isn't calculated.", "The remaining notes are on the crystal's structure and ground state.", "The gap in r²SCAN is typically 20 to 30% too narrow, by our tests."], "caution": "Some of these results are doubtful; see the notes after them.", "values": {"net_doping_per_cm3": [1e+18, 1e+19, 1e+20, 1e+21], "seebeck_coefficient_microvolt_per_K": {"300 K": [-374, -186, -55, null], "600 K": [-464, -270, -104, null], "900 K": [-518, -322, -144, null]}, "seebeck_coefficient_with_scattering_by_density_of_states_microvolt_per_K": {"300 K": [-328, -146, -33, null], "600 K": [-416, -224, -69, null], "900 K": [-467, -272, -100, null]}, "seebeck_coefficient_by_axis_microvolt_per_K": {"a": {"300 K": [-374, -186, -55, null], "600 K": [-465, -270, -105, null], "900 K": [-519, -322, -144, null]}, "c": {"300 K": [-374, -186, -55, null], "600 K": [-464, -269, -104, null], "900 K": [-517, -321, -142, null]}}, "conductivity_over_relaxation_time_1e18_per_ohm_m_s": {"300 K": [0.07, 0.69, 6.5, null], "600 K": [0.068, 0.67, 6.4, null], "900 K": [0.065, 0.65, 6.2, null]}, "conductivity_over_relaxation_time_by_axis_1e18_per_ohm_m_s": {"a": {"300 K": [0.073, 0.73, 6.8, null], "600 K": [0.071, 0.71, 6.7, null], "900 K": [0.069, 0.68, 6.6, null]}, "c": {"300 K": [0.063, 0.63, 5.9, null], "600 K": [0.061, 0.61, 5.7, null], "900 K": [0.059, 0.59, 5.6, null]}}, "fermi_level_above_the_conduction_band_bottom_eV": {"300 K": [-0.05, 0.03, 0.19, null], "600 K": [-0.15, -0.02, 0.18, null], "900 K": [-0.27, -0.09, 0.15, null]}, "conductivity_mass_in_electron_masses": {"300 K": [0.4, 0.41, 0.43, null], "600 K": [0.42, 0.42, 0.44, null], "900 K": [0.43, 0.43, 0.45, null]}, "seebeck_mass_in_electron_masses": {"300 K": [0.39, 0.4, 0.4, null], "600 K": [0.4, 0.4, 0.41, null], "900 K": [0.4, 0.4, 0.41, null]}, "highest_power_factor_over_relaxation_time_1e10_W_per_m_K2_s": {"300 K": 2.6, "600 K": 7.2, "900 K": 13}, "doping_at_that_power_factor_per_cm3": {"300 K": 2e+19, "600 K": 6e+19, "900 K": 1e+20}, "seebeck_coefficient_at_that_power_factor_microvolt_per_K": {"300 K": -132, "600 K": -134, "900 K": -136}, "gap_of_these_bands_eV": 3.78}, "structure": {"cell": {"a": 8.364, "c": 5.574}, "sites": [["Ba", "4e", 0.1652, 0.6652, 0.4924], ["Zn", "2a", 0, 0, 0], ["Ge", "4e", 0.3587, 0.8587, 0.0387], ["O", "2c", 0, 0.5, 0.8421], ["O", "4e", 0.3614, 0.8614, 0.7295], ["O", "8f", 0.0798, 0.183, 0.8134]], "relaxed_in": "r²SCAN", "starting_structure": "a calculated one from the Materials Project"}, "ground_state": {"method": "r²SCAN", "program": "dft", "energy_above_hull_meV_per_atom": 0, "magnetic_order": "none"}, "notes_on_the_results": {"notes": ["The bands have a gap of 3.78 eV, against a gap of 3.78 eV without spin–orbit coupling.", "Within 0.3 eV of their bottom, the conduction bands have minima at Γ (one valley).", "The sums count the calculated bands' states within 1.2 eV of the band edges, with BoltzTraP2's limit on the Fermi function's argument (fd._FD_XMAX) set to 60. For the second set, our script finds the mean squared velocity at each energy in bins of 0.005 meV, on up to eight randomly shifted k-meshes.", "BoltzTraP2 interpolated the bands from 229 k-points that symmetry leaves distinct, and misses further points near the edges by about 1 meV. The crystal's lattice planes lie up to 8.4 Å apart, so each k-point near a band edge was put on a line of 20 across the zone, at right angles to those planes. As a check, the sums were repeated with lines of half as many, with other random shifts. That changes the given tables of Seebeck coefficients and conductivities by 2% or less, with a coefficient's size taken as at least 86 μV/K and at most 500.", "A null Seebeck coefficient at one doping is where the Fermi level would lie over 0.5 eV beyond the gap, which wasn't calculated."]}, "run_times": {"this_property": ["r²SCAN+SOC single point with band energies, 3 runs (24 atoms, 24 k-points): from 22 s (bands at 5 k-points) to 63 s (bands at 57 k-points) on 16 vCPUs (AMD EPYC), summing to 2.0 min.", "r²SCAN+SOC single point with band energies (24 atoms, 24 k-points, bands at 189 k-points): 8.3 min on 16 vCPUs (Intel Xeon).", "BoltzTraP2, band interpolation and Boltzmann transport, 2 runs (24 atoms, 38 bands): 30 s (125 irreducible k-points) and 34 s (229 irreducible k-points) on 4 vCPUs (AMD EPYC).", "BoltzTraP2, band interpolation and search for valleys (24 atoms, 38 bands, 46 irreducible k-points): 2 s on 4 vCPUs (Intel Xeon).", "Together these used 2.8 vCPU-hours."]}}